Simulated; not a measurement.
{"formula": "Ag2CdGeTe2Se2", "space_group": "C2", "property": "Seebeck coefficient against doping and temperature", "of": {"carriers": "electrons"}, "method": {"name": "Boltzmann equation at a constant relaxation time, on r²SCAN's bands with spin–orbit coupling and without rVV10", "program": "The DFT code and BoltzTraP2 26.3.1", "known_error": "In our tests on 18 doped crystals with gaps under 1 eV in r²SCAN, it missed 76 measured coefficients by 24 μV/K in the median, and nine in ten by under 100."}, "notes": ["BoltzTraP2 interpolated the bands from 306 k-points that symmetry leaves distinct, and misses further points near the edges by about 2 meV.", "The undoped values hang on the gap, and the coefficient above all on the assumption that electrons and holes have the same relaxation time. At 300 K they hold only for a perfect crystal, since a real one's defects can outnumber so few carriers.", "Each mass is that of one parabolic band with as many electrons and the same conductivity or Seebeck coefficient. Those are of the electrons alone, and count the undoped crystal's own among them.", "The values without an axis are for grains of all orientations side by side. In so low a symmetry the axes are the conductivity's principal ones, which are found anew at each doping and temperature.", "While one sign of carrier conducts, the coefficient depends on how the relaxation time changes with energy, and not on its length. The second set of values has scattering in proportion to the density of states, which in doped crystals missed measurements by more, nearly always falling short, and sometimes had the wrong sign.", "Doping only moves the Fermi level in the static crystal's bands, which is crude at 10²¹ per cm³. Phonon drag and polarons are left out, and whether the crystal can be so doped or so heated isn't calculated.", "The remaining notes are on the crystal's structure and ground state.", "The ground state's two gaps alone don't show whether spin–orbit coupling has inverted the bands.", "r²SCAN+rVV10 puts Cu's and Ag's filled d levels too high, so such a compound's gap is typically 0.6 to 1.1 eV too narrow, and can close.", "With spin–orbit coupling a gap in r²SCAN+rVV10 is usually too narrow, unless the bands are inverted, so it needn't be nearer the real one than the gap without."], "caution": "Some of these results are doubtful; see the notes after them.", "values": {"net_doping_per_cm3": [1e+18, 1e+19, 1e+20, 1e+21], "seebeck_coefficient_microvolt_per_K": {"300 K": [-182, -62, -53, null], "600 K": [-202, -127, -94, null], "900 K": [-134, -172, -134, null]}, "seebeck_coefficient_with_scattering_by_density_of_states_microvolt_per_K": {"300 K": [-131, -15, 45, null], "600 K": [-172, -47, 47, null], "900 K": [-131, -81, 28, null]}, "seebeck_coefficient_by_axis_microvolt_per_K": {"best conducting": {"300 K": [-174, -59, -57, null], "600 K": [-197, -124, -102, null], "900 K": [-129, -170, -145, null]}, "second": {"300 K": [-186, -60, -55, null], "600 K": [-197, -123, -98, null], "900 K": [-125, -166, -140, null]}, "third": {"300 K": [-186, -67, -46, null], "600 K": [-212, -136, -80, null], "900 K": [-151, -180, -113, null]}}, "conductivity_over_relaxation_time_1e18_per_ohm_m_s": {"300 K": [0.28, 2.1, 10, null], "600 K": [0.37, 1.9, 9.6, null], "900 K": [1.0, 1.8, 8.5, null]}, "conductivity_over_relaxation_time_by_axis_1e18_per_ohm_m_s": {"best conducting": {"300 K": [0.32, 2.2, 11, null], "600 K": [0.4, 2.0, 10, null], "900 K": [1.1, 1.9, 9.0, null]}, "second": {"300 K": [0.28, 2.2, 11, null], "600 K": [0.38, 1.9, 9.9, null], "900 K": [1.0, 1.8, 9.0, null]}, "third": {"300 K": [0.24, 1.9, 9.5, null], "600 K": [0.32, 1.8, 8.8, null], "900 K": [0.95, 1.7, 7.6, null]}}, "undoped_seebeck_coefficient_microvolt_per_K": {"300 K": -320, "600 K": -168, "900 K": -122}, "undoped_seebeck_coefficient_with_scattering_by_density_of_states_microvolt_per_K": {"300 K": -432, "600 K": -209, "900 K": -137}, "undoped_seebeck_coefficient_by_axis_microvolt_per_K": {"best conducting": {"300 K": -336, "600 K": -166, "900 K": -115}, "second": {"300 K": -288, "600 K": -159, "900 K": -112}, "third": {"300 K": -339, "600 K": -180, "900 K": -140}}, "undoped_conductivity_over_relaxation_time_1e18_per_ohm_m_s": {"300 K": 0.0079, "600 K": 0.25, "900 K": 0.97}, "undoped_conductivity_over_relaxation_time_by_axis_1e18_per_ohm_m_s": {"best conducting": {"300 K": 0.0092, "600 K": 0.27, "900 K": 1.0}, "second": {"300 K": 0.0081, "600 K": 0.26, "900 K": 0.98}, "third": {"300 K": 0.0065, "600 K": 0.22, "900 K": 0.89}}, "undoped_carriers_of_each_sign_per_cm3": {"300 K": 2.4e+16, "600 K": 9.2e+17, "900 K": 5e+18}, "fermi_level_above_the_conduction_band_bottom_eV": {"300 K": [0.02, 0.16, 0.42, null], "600 K": [-0.01, 0.14, 0.38, null], "900 K": [0.02, 0.09, 0.34, null]}, "conductivity_mass_in_electron_masses": {"300 K": [0.1, 0.13, 0.28, null], "600 K": [0.12, 0.15, 0.29, null], "900 K": [0.17, 0.19, 0.33, null]}, "seebeck_mass_in_electron_masses": {"300 K": [0.082, 0.097, 0.38, null], "600 K": [0.094, 0.11, 0.36, null], "900 K": [0.14, 0.16, 0.38, null]}, "highest_power_factor_over_relaxation_time_1e10_W_per_m_K2_s": {"300 K": 3.5, "600 K": 11, "900 K": 21}, "doping_at_that_power_factor_per_cm3": {"300 K": 2e+20, "600 K": 3e+20, "900 K": 4e+20}, "seebeck_coefficient_at_that_power_factor_microvolt_per_K": {"300 K": -47, "600 K": -78, "900 K": -102}, "with_a_coefficient_of_at_least_100_microvolt_per_K": {"highest_power_factor_over_relaxation_time_1e10_W_per_m_K2_s": {"300 K": 0.96, "600 K": 3.7}, "doping_at_that_power_factor_per_cm3": {"300 K": 2e+18, "600 K": 2e+19}, "seebeck_coefficient_at_that_power_factor_microvolt_per_K": {"300 K": -144, "600 K": -100}}, "gap_of_these_bands_eV": 0.24}, "structure": {"cell": {"a": 13.625, "b": 6.096, "c": 6.067, "beta": 115.02}, "sites": [["Ag", "4c", 0.2481, 0, 0.2837], ["Cd", "2a", 0, 0.5347, 0], ["Ge", "2b", 0, 0.0522, 0.5], ["Te", "4c", 0.1307, 0.7986, 0.8459], ["Se", "4c", 0.114, 0.2608, 0.3693]], "relaxed_in": "r²SCAN+rVV10", "starting_structure": "a calculated one from the Open Quantum Materials Database"}, "ground_state": {"method": "r²SCAN+rVV10", "program": "dft", "energy_above_hull_meV_per_atom": 34, "magnetic_order": "none"}, "notes_on_the_results": {"notes": ["The undoped crystal's own electrons and holes change the coefficient by 10 μV/K or more up to 10¹⁸ per cm³ at 600 K and up to 10¹⁹ at 900 K, and the second set's often at heavier doping and lower temperature too. Those values hang on the gap, and on giving electrons and holes the same relaxation time. r²SCAN usually makes a gap too narrow. HSE06 gives these bands a gap of 0.67 eV.", "The bands have a gap of 0.24 eV, against a gap of 0.35 eV without spin–orbit coupling.", "Within 0.3 eV of their bottom, the conduction bands have minima at Γ (one valley).", "A null Seebeck coefficient at one doping is where the Fermi level would lie over 0.5 eV beyond the gap, which wasn't calculated.", "The highest power factor is sought among the dopings of 10¹⁷ to 10²¹ per cm³ that give the coefficient the carriers' own sign, and leave the Fermi level within 0.5 eV of the gap. At 600 and 900 K it is still rising at one of those limits. At 300 and 600 K its coefficient is under 100 μV/K in size, so the carriers' own conduction of heat would leave a poor thermoelectric."]}, "run_times": {"this_property": ["r²SCAN single point, 2 runs (8 atoms): 8 s (48 k-points) and 28 s (180 k-points) on 4 vCPUs (Intel Xeon 6975P-C).", "r²SCAN single point with band energies, 2 runs (8 atoms, 96 k-points): 15 s (bands at 5 k-points) and 68 s (bands at 185 k-points) on 4 vCPUs (Intel Xeon 6975P-C).", "r²SCAN+SOC single point with band energies (8 atoms, 75 k-points, bands at 55 k-points): 4 s on one H100 GPU.", "r²SCAN+SOC single point with band energies, 2 runs (8 atoms, 75 k-points): 39 s (bands at 14 k-points) and 4.2 min (bands at 157 k-points) on 4 vCPUs (Intel Xeon 6975P-C).", "r²SCAN+SOC single point with band energies (8 atoms, 75 k-points, bands at 112 k-points): 41 s on 16 vCPUs (AMD EPYC).", "BoltzTraP2, band interpolation and Boltzmann transport (8 atoms, 8 bands, 306 irreducible k-points): 20 s on 4 vCPUs (Intel Xeon).", "BoltzTraP2, band interpolation and search for valleys (8 atoms, 8 bands, 306 irreducible k-points): 16 s on 4 vCPUs (Intel Xeon).", "Together these used 41 vCPU-minutes and 4 s of an H100."]}}